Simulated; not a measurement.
{"formula": "WMn3Pd12", "space_group": "P4/mmm", "property": "magnetocrystalline anisotropy and orbital moments", "method": {"name": "r²SCAN with spin–orbit coupling, in the projected form, by second variation, summed by tetrahedra", "program": "dft", "known_error": "On 20 ferromagnetic metals in our tests, given their measured structures and orders, it had the measured easy direction for 16 and the anisotropy constant within a factor of two for 10, but another order can reverse its sign. r²SCAN has no unique form for spins that can tilt. On 60 random magnets with small cells, in the DFT code but with smearing, older PAW data and coarser k-meshes, the spin–orbit part in its multicollinear form, which we trust less, differed from the projected form's by a median of 21%, and had the other sign for 6. In the projected form, second variation came within 10% of self-consistent runs for 56 of the 58 of those that had both."}, "notes": ["These values belong to the calculated collinear order, which may well not be the real one, and another order would have others.", "The anisotropy field is 2K/M, the magnetic hardness is √(K/μ₀M²), and the bound on the energy product is for a coercivity as large as that field.", "With so heavy an element, second variation can be a third off a self-consistent result.", "The anisotropy is for 0 K, and includes the dipolar energy. We haven't tested the orbital moments against measurements.", "An element's sites are numbered as they come in the structure.", "The remaining notes are on the crystal's structure and ground state.", "r²SCAN can give a metal moments that are too large, or that the real one lacks, and can choose the wrong order."], "caution": "The crystal's structure or ground state is in some doubt; see the notes after the results.", "values": {"anisotropy_constant_MJ_per_m3": 0.85, "anisotropy_energy_meV_per_magnetic_atom": 0.42, "easy_axis": "c", "direction_is_clear_of_the_k_point_error": true, "anisotropy_field_T": 3.1, "magnetic_hardness_parameter": 1.48, "bound_on_the_energy_product_kJ_per_m3": 97, "spin_magnetisation_T": 0.7, "orbital_moments_μB": {"spins along c": {"Mn1": 0.011, "Mn2": 0.016, "Pd1": 0.007, "Pd2": 0.023, "Pd3": 0.009, "Pd4": 0.002, "Pd5": 0.015}, "spins along a": {"Mn1": 0.013, "Mn2": 0.015, "Pd1": 0.004, "Pd2": 0.028, "Pd3": 0.006, "Pd4": 0.001, "Pd5": 0.014}}}, "structure": {"cell": {"a": 3.899, "c": 15.645}, "sites": [["W", "1a", 0, 0, 0], ["Mn", "1b", 0, 0, 0.5], ["Mn", "2g", 0, 0, 0.2542], ["Pd", "1c", 0.5, 0.5, 0], ["Pd", "1d", 0.5, 0.5, 0.5], ["Pd", "2h", 0.5, 0.5, 0.2479], ["Pd", "4i", 0, 0.5, 0.1204], ["Pd", "4i", 0, 0.5, 0.3751]], "relaxed_in": "r²SCAN", "starting_structure": "a calculated one from the Alexandria database"}, "ground_state": {"method": "r²SCAN", "program": "dft", "energy_above_hull_meV_per_atom": 13, "magnetic_order": "ferromagnetic", "kind_of_order_is_decided_in_this_method": false}, "notes_on_the_results": {"notes": ["Spin–orbit coupling is added to the collinear state by second variation. In r²SCAN the spin moments within atomic spheres are Mn1 4.15, Mn2 4.21, Pd2 0.28, Pd3 0.14, Pd4 0.04, Pd5 0.21 μB.", "The easy axis is c. Spins at right angles to it, along a, cost 0.42 meV per magnetic atom more, so K = 0.85 MJ/m³, to within about 0.12 from the k-points and how they are summed.", "In meV per magnetic atom, the energy along a less that along c is made of +0.333 from spin–orbit coupling in second variation with smearing, +0.124 from removing the smearing and −0.035 from the dipolar fields between the atoms (without a sample's shape). Half the change in each element's spin–orbit energy is W +0.143, Mn +0.018, Pd +0.164. That splits what two elements cause together equally between them, and would add up to the first part if second order were exact.", "Orbital moments are means over a site's atoms, projected on orthogonalised (Löwdin) atomic orbitals, in second variation, and positive where parallel to the atom's spin.", "The dipolar part is summed over the spin density of the run without spin–orbit coupling. It leaves out each atom's field on itself, taking an atom to be all the points that lie nearest to it.", "In its projected form, r²SCAN sees the spin density only along the direction that is being tested, so a tilt of the spins away from that direction has no exchange field.", "The finest k-mesh has 5,400 points. The directions' energies are summed on it by tetrahedra, which have no smearing but converge more slowly with the k-mesh. The density, the spin and orbital moments and the elements' shares have a Gaussian smearing of 0.1 eV. The PAW data and the cutoff, of 528 eV, are the defaults of the DFT code.", "The remaining notes are on the crystal's structure and ground state.", "The magnetic order is undecided, since the lowest states are too close to rank with confidence."]}, "run_times": {"this_property": ["r²SCAN single point (16 atoms, 200 k-points, spin-polarised): 27 s on 8 vCPUs (Intel Xeon).", "NumPy and SciPy, dipolar sum over the spin density: 6 s on 8 vCPUs (Intel Xeon).", "r²SCAN single point with force-theorem magnetic anisotropy, continued from the converged state, 2 runs (16 atoms, 200 k-points, spin-polarised): 3.5 min (1,600-point k-mesh for the non-self-consistent bands) and 9.3 min (5,400-point k-mesh for the non-self-consistent bands) on 8 vCPUs (Intel Xeon).", "Together these used 1.8 vCPU-hours."]}}